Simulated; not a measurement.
{"formula": "Ba2WO3F4", "space_group": "Cc", "property": "phonon spectrum", "method": {"name": "harmonic phonons by finite displacements in r²SCAN", "program": "The DFT code for the forces and phonopy 4.13 for the interpolation, with our own scripts for the force constants and sums", "known_error": "In our tests of r²SCAN on insulators without moments, the highest optical frequency at Γ, without any longitudinal shift, was typically 1.3% from the measured one (91 crystals) and the entropy at 298 K 1.2% (62), with nine in ten within about 6 and 4%, but one soft polar mode was 30% too low."}, "notes": ["The force constants are from frozen waves at 6 distinct wavevectors, on a superlattice that is at least 14 Å across.", "The LO–TO splitting is from Born charges and ε∞ found by perturbation theory with r²SCAN.", "The optical frequencies at Γ are without the shift of the longitudinal modes.", "The sums over the modes are given whether or not the crystal survives to each temperature, and leave out anharmonicity and thermal expansion.", "An instability between the calculated wavevectors could be missed, as could a weak one to a uniform strain.", "The Debye temperature is that of a Debye spectrum with the same mean frequency, and can lie far from the usual one, which rests on the sound waves.", "The dispersion's lines are in the reciprocal axes of the conventional cell, and run from Γ up to the wave that doubles the primitive cell. A point with * is interpolated, which is least sure for the lowest branches, and can make a real mode imaginary. At ζ = 0 the longitudinal modes have their shift for that direction.", "Wavevectors q are in the reciprocal axes of the conventional cell.", "The values leave out spin–orbit coupling.", "The remaining notes are on the crystal's structure and ground state.", "In a wide-gap oxide of Ti, V, Nb, Ta, Mo or W, the gap in r²SCAN is typically 0 to 15% below the measured edge of absorption, by our tests.", "With spin–orbit coupling a gap in r²SCAN is usually too narrow, so it needn't be nearer the real one than the gap without."], "structure": {"cell": {"a": 11.481, "b": 9.438, "c": 7.186, "beta": 126.06}, "sites": [["Ba", "4a", 0, 0.1181, 0], ["Ba", "4a", 0.2076, 0.3246, 0.6716], ["W", "4a", 0.3827, 0.031, 0.5483], ["O", "4a", 0.0583, 0.4077, 0.1783], ["O", "4a", 0.2833, 0.1835, 0.3929], ["O", "4a", 0.3674, 0.0607, 0.7919], ["F", "4a", 0.0022, 0.1507, 0.3785], ["F", "4a", 0.1886, 0.0834, 0.893], ["F", "4a", 0.32, 0.4628, 0.0567], ["F", "4a", 0.4619, 0.1664, 0.1905]], "relaxed_in": "r²SCAN", "starting_structure": "a calculated one from the Materials Project"}, "values": {"has_imaginary_modes": false, "highest_frequency_cm-1": 978, "optical_frequencies_at_gamma_cm-1": [58, 67, 75, 78, 78, 88, 89, 92, 94, 101, 108, 119, 125, 125, 130, 134, 139, 149, 152, 164, 165, 172, 182, 187, 192, 195, 207, 207, 213, 215, 229, 229, 239, 248, 253, 260, 265, 266, 304, 327, 331, 332, 381, 393, 395, 403, 409, 428, 440, 464, 464, 649, 816, 843, 876, 937, 973], "highest_longitudinal_frequency_at_gamma_cm-1": 975, "frequencies_at_zone_boundary_cm-1": {"q = (1/2, 1/2, 0)": [35, 42, 55, 57, 69, 69, 81, 82, 86, 90, 96, 99, 103, 108, 112, 113, 122, 126, 135, 141, 149, 154, 164, 168, 176, 180, 183, 197, 201, 206, 213, 215, 228, 231, 239, 247, 252, 258, 263, 270, 280, 304, 323, 337, 341, 380, 396, 400, 406, 409, 433, 449, 463, 467, 648, 824, 864, 881, 938, 976], "q = (1, 0, 0)": [48, 62, 63, 64, 69, 77, 79, 79, 86, 86, 88, 98, 103, 107, 111, 114, 119, 131, 135, 138, 153, 155, 163, 174, 176, 177, 190, 192, 195, 197, 209, 216, 219, 237, 243, 249, 250, 256, 265, 268, 274, 300, 318, 342, 356, 371, 391, 405, 406, 420, 432, 442, 462, 469, 648, 838, 858, 881, 932, 978], "q = (1/2, 1/2, 1/2)": [52, 55, 59, 62, 66, 70, 76, 78, 81, 88, 90, 101, 104, 112, 116, 121, 122, 132, 135, 144, 152, 155, 166, 168, 172, 175, 185, 191, 203, 208, 215, 219, 226, 239, 243, 246, 249, 254, 263, 273, 301, 318, 325, 333, 358, 378, 391, 397, 403, 404, 433, 443, 457, 464, 780, 819, 846, 880, 953, 956], "q = (0, 0, 1/2)": [52, 52, 58, 58, 72, 72, 79, 79, 87, 87, 90, 90, 108, 108, 122, 122, 126, 126, 142, 142, 151, 151, 165, 165, 170, 170, 188, 188, 205, 205, 220, 220, 232, 232, 247, 247, 260, 260, 270, 270, 304, 304, 328, 328, 372, 372, 396, 396, 404, 404, 434, 434, 460, 460, 792, 792, 872, 872, 954, 954], "q = (1, 0, 1/2)": [53, 53, 58, 58, 69, 69, 78, 78, 82, 82, 93, 93, 109, 109, 118, 118, 132, 132, 135, 135, 151, 151, 161, 161, 178, 178, 194, 194, 210, 210, 216, 216, 227, 227, 240, 240, 250, 250, 266, 266, 312, 312, 330, 330, 367, 367, 394, 394, 405, 405, 436, 436, 460, 460, 792, 792, 871, 871, 955, 955]}, "dispersion_cm-1": {"(ζ, 0, 0)": {"ζ = 0": [0, 0, 0, 63, 67, 75, 78, 82, 88, 89, 92, 101, 104, 108, 119, 125, 125, 130, 134, 139, 149, 157, 164, 167, 174, 182, 192, 195, 206, 207, 210, 213, 228, 229, 237, 248, 253, 257, 260, 265, 267, 310, 327, 331, 358, 381, 395, 396, 409, 415, 428, 440, 464, 465, 649, 816, 876, 878, 945, 973], "ζ = 1/2*": [37, 39, 55, 63, 65, 72, 75, 81, 83, 89, 91, 101, 106, 108, 116, 117, 124, 128, 134, 139, 149, 155, 164, 170, 174, 181, 190, 193, 200, 208, 209, 217, 224, 231, 237, 250, 251, 258, 262, 265, 271, 313, 317, 336, 357, 373, 394, 401, 409, 417, 434, 435, 463, 466, 649, 823, 871, 879, 939, 976], "ζ = 1": [48, 62, 63, 64, 69, 77, 79, 79, 86, 86, 88, 98, 103, 107, 111, 114, 119, 131, 135, 138, 153, 155, 163, 174, 176, 177, 190, 192, 195, 197, 209, 216, 219, 237, 243, 249, 250, 256, 265, 268, 274, 300, 318, 342, 356, 371, 391, 405, 406, 420, 432, 442, 462, 469, 648, 838, 858, 881, 932, 978]}, "(0, ζ, 0)": {"ζ = 0": [0, 0, 0, 58, 67, 75, 78, 78, 88, 92, 92, 94, 107, 115, 120, 125, 126, 129, 134, 142, 150, 152, 164, 165, 172, 182, 187, 195, 197, 207, 212, 215, 229, 229, 239, 248, 253, 257, 260, 266, 275, 305, 327, 331, 332, 385, 393, 401, 403, 412, 440, 455, 464, 471, 649, 843, 847, 877, 937, 975], "ζ = 1/2*": [32, 40, 58, 59, 71, 74, 78, 78, 82, 88, 89, 95, 110, 111, 115, 120, 124, 125, 134, 140, 149, 154, 165, 170, 175, 179, 183, 189, 201, 204, 215, 216, 232, 236, 239, 250, 251, 253, 261, 267, 272, 301, 326, 337, 340, 380, 392, 403, 406, 411, 433, 454, 463, 470, 648, 838, 852, 880, 935, 976], "ζ = 1": [48, 62, 63, 64, 69, 77, 79, 79, 86, 86, 88, 98, 103, 107, 111, 114, 119, 131, 135, 138, 153, 155, 163, 174, 176, 177, 190, 192, 195, 197, 209, 216, 219, 237, 243, 249, 250, 256, 265, 268, 274, 300, 318, 342, 356, 371, 391, 405, 406, 420, 432, 442, 462, 469, 648, 838, 858, 881, 932, 978]}, "(0, 0, ζ)": {"ζ = 0": [0, 0, 0, 60, 67, 75, 78, 79, 88, 89, 92, 98, 101, 108, 119, 125, 125, 131, 134, 139, 149, 152, 164, 168, 175, 182, 192, 194, 203, 207, 213, 215, 228, 229, 239, 248, 250, 260, 265, 266, 290, 324, 327, 331, 358, 381, 395, 395, 404, 409, 428, 442, 464, 464, 738, 816, 869, 876, 938, 973], "ζ = 1/4*": [30, 31, 57, 65, 69, 77, 77, 80, 81, 88, 90, 96, 99, 105, 116, 119, 128, 132, 138, 141, 150, 151, 165, 165, 175, 180, 189, 192, 203, 208, 216, 224, 228, 229, 241, 248, 249, 260, 268, 268, 295, 320, 322, 332, 363, 378, 395, 397, 404, 406, 429, 439, 462, 462, 757, 811, 870, 875, 942, 968], "ζ = 1/2": [52, 52, 58, 58, 72, 72, 79, 79, 87, 87, 90, 90, 108, 108, 122, 122, 126, 126, 142, 142, 151, 151, 165, 165, 170, 170, 188, 188, 205, 205, 220, 220, 232, 232, 247, 247, 260, 260, 270, 270, 304, 304, 328, 328, 372, 372, 396, 396, 404, 404, 434, 434, 460, 460, 792, 792, 872, 872, 954, 954]}}, "density_of_states": {"bin_width_cm-1": 50, "percent_of_modes": [2, 18, 14, 13, 14, 7, 6, 6, 7, 3, 0, 0, 0, 1, 0, 1, 2, 3, 1, 2]}, "mean_frequency_cm-1": 277, "mean_frequency_by_element_cm-1": {"Ba": 97, "W": 202, "O": 473, "F": 239}, "debye_temperature_of_the_mean_frequency_K": 532, "widest_gap_cm-1": 177, "branch_groups": [{"branches": 50, "range_cm-1": [0, 420], "kinetic_energy_percent": {"F": 44, "Ba": 24, "O": 21, "W": 11}}, {"branches": 4, "range_cm-1": [428, 471], "kinetic_energy_percent": {"O": 48, "F": 44}}, {"branches": 4, "range_cm-1": [648, 881], "kinetic_energy_percent": {"O": 92}}, {"branches": 2, "range_cm-1": [932, 978], "kinetic_energy_percent": {"O": 95}}], "zero_point_energy_meV_per_atom": 51.5, "vibrational_free_energy_meV_per_atom": {"50 K": 51, "100 K": 48, "200 K": 33, "298 K": 8, "600 K": -105, "1000 K": -312}, "vibrational_entropy_J_per_K_mol_atoms": {"50 K": 3.1, "100 K": 9.1, "200 K": 19.7, "298 K": 27.6, "600 K": 43.3, "1000 K": 55.6}, "isochoric_heat_capacity_J_per_K_mol_atoms": {"50 K": 5.7, "100 K": 12.0, "200 K": 18.3, "298 K": 20.9, "600 K": 23.6, "1000 K": 24.4}, "isochoric_specific_heat_at_298_K_J_per_g_K": 0.358, "mean_on_site_force_constant_N_per_m": {"Ba": 93, "W": 862, "O": 288, "F": 76}, "rms_displacement_along_one_axis_at_298_K_Å": {"Ba": 0.097, "W": 0.077, "O": 0.11, "F": 0.123}, "rms_displacement_along_one_axis_at_0_K_Å": {"Ba": 0.039, "W": 0.029, "O": 0.061, "F": 0.068}, "rms_displacement_by_axis_at_298_K_Å": {"Ba": {"a": 0.095, "b": 0.096, "c": 0.095}, "W": {"a": 0.078, "b": 0.077, "c": 0.069}, "O": {"a": 0.112, "b": 0.107, "c": 0.107}, "F": {"a": 0.127, "b": 0.116, "c": 0.121}}}, "ground_state": {"method": "r²SCAN", "program": "dft", "energy_above_hull_meV_per_atom": 0, "magnetic_order": "none"}, "notes_on_the_results": {"notes": ["The zone's boundary is listed only where a wave doubles the cell. The softest mode there has 43% of its kinetic energy on W and 38% on Ba."]}, "run_times": {"this_property": ["r²SCAN single point, 61 runs (20 atoms, 32 k-points): 23 to 30 s each on 4 vCPUs (AMD EPYC), summing to 26 min.", "r²SCAN single point, 210 runs (40 atoms, 16 k-points): 9 to 24 s each on 16 vCPUs (AMD EPYC), summing to 57 min.", "r²SCAN DFPT permittivity and Born charges with their ground state (20 atoms, 32 k-points, further k-points of its own for the field's response): 19 s on 16 vCPUs (AMD EPYC).", "phonopy, phonon spectrum and thermal properties from given force constants (20 atoms): 6 s on 4 vCPUs (AMD EPYC).", "phonopy, phonon density of states from given force constants (20 atoms): 4 s on 4 vCPUs (AMD EPYC).", "phonopy, phonon dispersion from given force constants (20 atoms): 2 s on 4 vCPUs (AMD EPYC).", "Together these used 17 vCPU-hours."]}}